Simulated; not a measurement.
{"formula": "K3NaPu2O6", "space_group": "C2/c", "property": "magnetic ground state among collinear orders", "method": {"name": "r²SCAN+U (U = 1 eV on Pu)", "program": "dft", "known_error": "Our tests don't give its error for the magnetic order of a compound of Np or Pu, and it can choose the wrong order, or give one to a crystal that really has none."}, "notes": ["The moments are spins alone, and a site's is that within a sphere whose radius is about 0.4 of its atom's shortest bond.", "A label such as Pu1 counts that element's sites, in the structure's order.", "The values with spin–orbit coupling rest on a further run, with no atom moved and the spins started along c. All the others leave it out. A small change in an actinide's spin doesn't show that the coupling matters little.", "The moments on plutonium are the spins alone, without the orbital moment, which opposes the spin and is usually as large or larger. The real moments on plutonium, and their order, may be quite different, or they may vanish."], "caution": "Some of these results are doubtful; see the notes after them.", "structure": {"cell": {"a": 6.105, "b": 10.48, "c": 12.5, "beta": 99.37}, "sites": [["K", "4c", 0.25, 0.25, 0], ["K", "8f", 0.2325, 0.0778, 0.5], ["Na", "4e", 0, 0.9161, 0.25], ["Pu", "4e", 0, 0.2499, 0.25], ["Pu", "4e", 0, 0.5836, 0.25], ["O", "8f", 0.098, 0.4165, 0.1531], ["O", "8f", 0.1524, 0.0998, 0.1551], ["O", "8f", 0.1528, 0.2675, 0.654]], "relaxed_in": "r²SCAN+U (U = 1 eV on Pu)", "starting_structure": "a guess, made by putting other elements into another crystal's structure, and relaxing or resizing it with learned potentials"}, "values": {"magnetic_order": "ferromagnetic", "kind_of_order_is_decided_in_this_method": false, "net_moment_μB_per_formula_unit": 8.0, "magnetisation_T": 0.47, "site_moments_μB": {"Pu1": 3.61, "Pu2": 3.61, "O1": -0.06, "O2": -0.03, "O3": -0.04}, "with_spin_orbit": {"sizes_of_spin_moments_μB": {"Pu": 3.45}, "net_spin_moment_μB_per_formula_unit": 7.71}, "without_it_on_the_same_k_points": {"sizes_of_spin_moments_μB": {"Pu": 3.61}, "net_spin_moment_μB_per_formula_unit": 8.0}}, "ground_state": {"method": "r²SCAN+U", "program": "dft", "energy_above_hull_meV_per_atom": 0}, "notes_on_the_results": {"notes": ["By their coarse meshes of k-points, the list's energies can be several meV off.", "The magnetic order is undecided, since the lowest states are too close to rank with confidence. One of them has opposed spins and no net moment, and the values are for another.", "This is the lowest state found from 23 collinear starts. The list's distances and energies, per Pu, are from rougher runs with fewer k-points, on the structure relaxed from parallel spins. The list leaves out further states, from +3.3 up.", "The electrons with a U may settle in several states, and this is the lowest that a search found in this cell."]}}